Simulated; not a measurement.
{"formula": "NaTmBr4", "space_group": "P2/m", "property": "relaxed structure and formation energy", "method": {"name": "r²SCAN+rVV10", "program": "our DFT code", "known_error": "On layered crystals in our tests, it missed measured formation enthalpies by 0.08 eV per atom and volumes by 1.9% on average. Its competing phases and elements may have used any of our builds. Put on one zero, their energies agreed within 0.13 meV per atom in nine of ten, but about one magnetic run in fifty ended in another state."}, "notes": ["A learned potential took the relaxation's first steps, and DFT finished it. No distortion of lower symmetry was looked for, except any that an order of spins or orbitals brings, so the crystal may be unstable against one.", "The hull is built from a list of measured and predicted phases of these elements, in the same method. Most of those were relaxed by a learned potential and then loosely by DFT, which in a few left the potential's cell as it was.", "A label such as Br1 counts that element's sites, in the structure's order.", "Our list of phases has no other structure of this formula, so none was compared.", "Tm is calculated as trivalent, with its 4f electrons held in the core, so their moment and levels are left out. Its PAW file is pslibrary's, regenerated with an added f projector that was set by agreement with VASP.", "Holding 4f in the core leaves false steps in formation energy from one lanthanide to the next. The energy above the hull mostly cancels these steps. A frozen 4f shell overstates the lanthanides' contraction. In our r²SCAN tests against measured cells, insulators' volumes were typically 2% too large with Pr or Nd and 1 to 2% too small with Dy to Tm, against 0.5% too large with Y, La or Lu. Tm's empty 4f level may really lie below the conduction band, and narrow the gap.", "The gap in r²SCAN+rVV10 is usually too narrow, unless a real 4f level lies inside it."], "structure": {"cell": {"a": 6.255, "b": 4.077, "c": 7.218, "beta": 90.51}, "sites": [["Na", "1a", 0, 0, 0], ["Tm", "1f", 0, 0.5, 0.5], ["Br", "2m", 0.2511, 0, 0.652], ["Br", "2n", 0.2449, 0.5, 0.1921]], "relaxed_in": "r²SCAN+rVV10", "before_relaxation": {"source": "a calculated one from the Alexandria database", "space_group": "P2/m", "cell": {"a": 7.053, "b": 4.127, "c": 7.526, "beta": 91.53}, "sites": [["Na", "1a", 0, 0, 0], ["Tm", "1f", 0, 0.5, 0.5], ["Br", "2m", 0.2271, 0, 0.6476], ["Br", "2n", 0.213, 0.5, 0.202]]}}, "values": {"formation_energy_eV_per_atom": -1.999, "energy_above_hull_meV_per_atom": 18, "band_gap_eV": 3.82, "gap_is_direct": true, "least_direct_gap_eV": 3.82, "density_g_per_cm3": 4.61, "volume_Å3_per_atom": 30.68, "magnetic_order_without_4f_moments": "none", "dimensions_of_bonding": 2, "is_polar": false, "nearest_neighbours_Å": {"Tm–Br": 2.71, "Na–Br": 2.9}, "neighbours": {"Na": "6 Br (4 at 2.90 and 2 at 2.97 Å) [NaBr₆ octahedron, angles 83 to 97°]", "Tm": "6 Br (2 at 2.71 and 4 at 2.79 Å) [TmBr₆ octahedron, angles 86 to 94°]", "Br1": "2 Tm at 2.79 Å and 1 Na at 2.97 Å", "Br2": "1 Tm at 2.71 Å and 2 Na at 2.90 Å"}, "lowest_mixture_of_other_formulas": [{"formula": "TmBr3", "space_group": "C2/m", "share_of_atoms": 0.667, "formation_energy_eV_per_atom": -2.126, "structure_is_by_analogy": true}, {"formula": "NaBr", "space_group": "Fm-3m", "share_of_atoms": 0.333, "formation_energy_eV_per_atom": -1.8, "structure_is_from": "the Materials Project"}], "energy_above_that_mixture_meV_per_atom": 18}, "notes_on_the_results": {"notes": ["Through its 6 Br, Na shares edges with 2 Na and 4 Tm. Through its 6 Br, Tm shares edges with 4 Na and 2 Tm.", "The strongest bonds, judged by their lengths, form layers, and the shortest contact between those is Br–Br at 3.83 Å.", "The formation energy is relative to bcc Na, hcp Tm (taken without spin, though weak 5d moments would lower that metal by about 25 meV per atom in r²SCAN with 4f frozen) and solid Br₂.", "No moments survive from a start with parallel spins.", "The band gap is direct, at Γ."]}, "run_times": {"relaxation_and_ground_state": ["The learned potential PET-OMat, first guess at the structure, which DFT may not use (6 atoms): 8 s on 4 vCPUs (AMD EPYC).", "Our DFT code, r²SCAN+rVV10 single point (6 atoms, 48 k-points, spin-polarised): 19 s on 4 vCPUs (AMD EPYC).", "Our DFT code, r²SCAN+rVV10 relaxation, 2 runs (6 atoms, 48 k-points): 11 s (2 steps) and 29 s (9 steps) on 4 vCPUs (Intel Xeon).", "Our DFT code, r²SCAN+rVV10 relaxation (6 atoms, 210 k-points, 2 steps): 11 s on 16 vCPUs (Intel Xeon).", "Our DFT code, r²SCAN+rVV10 single point with band energies, 2 runs (6 atoms, 48 k-points): 6 s (bands at 5 k-points) and 14 s (bands at 117 k-points) on 4 vCPUs (Intel Xeon).", "Together these used 8.7 vCPU-minutes."]}}